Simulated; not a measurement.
{"formula": "LaPtAl2", "space_group": "Cmcm", "property": "Bader charges", "method": {"name": "r²SCAN, with Bader's analysis of the density", "program": "our DFT code", "known_error": "In our tests on over 100 crystals, our DFT code's and VASP's mean charges of an element differed by 0.01 e in the median, and by about 0.3 e at most, in perchlorates, where our DFT code's match a calculation with all the electrons."}, "notes": ["A Bader charge is not an oxidation state: in a salt it's usually smaller, and in an alloy it also counts how the atoms share the space.", "Our own script averages the atoms' charges, and gives any maximum of the density on a bond between two like atoms of a non-metal or metalloid to those atoms.", "Electrons between the atoms, as in an electride, count as an atom's unless the density has a maximum there.", "The values leave out spin–orbit coupling."], "values": {"mean_charges_e": {"La": 1.43, "Pt": -3.87, "Al": 1.22}, "mean_basin_volumes_Å3": {"La": 23.7, "Pt": 36.1, "Al": 12.9}}, "structure": {"cell": {"a": 4.233, "b": 11.389, "c": 7.098}, "sites": [["La", "4c", 0, 0.0565, 0.25], ["Pt", "4c", 0, 0.7822, 0.25], ["Al", "8f", 0, 0.3305, 0.0583]], "relaxed_in": "r²SCAN", "starting_structure": "a calculated one from the Alexandria database"}, "ground_state": {"method": "r²SCAN", "program": "our DFT code", "energy_above_hull_meV_per_atom": 0, "magnetic_order": "none"}, "run_times": {"this_property": ["Our DFT code, r²SCAN single point with Bader charges (8 atoms, 540 k-points): 43 s on 4 vCPUs (AMD EPYC)."]}}